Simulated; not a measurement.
{"formula": "K2VP2S7", "space_group": "C2/m", "property": "electric field gradients and quadrupole couplings", "method": {"name": "r²SCAN+rVV10", "program": "dft", "known_error": "In our tests on 74 crystals, none a known magnet or with a U, 83 quadrupole couplings lay typically 10% from the measured ones, but small ones can be far off, and in four salts with nearly degenerate d orbitals Fe's Mössbauer splittings were mostly 1.6 to 3 times too large."}, "notes": ["The gradients are for atoms at rest. Vzz is the tensor's principal value of largest size. A coupling is the size of eQVzz/h, for the isotope's tabulated quadrupole moment Q (Stone, IAEA, INDC(NDS)-0833, 2021). A site's number counts its element's sites in the structure's order.", "The gradients are those of the magnetic state, whose order, uneven filling of the orbitals or slight distortion can give a site a gradient or an asymmetry that the structure's symmetry forbids. Where it makes a site's atoms differ, the largest is given. An NQR line leaves out the hyperfine field of that order, which would split it.", "The remaining notes are on the crystal's structure and ground state.", "Without a U, the gap in r²SCAN+rVV10 of a compound with moments on an open d shell can be several times too narrow.", "r²SCAN+rVV10 can choose the wrong magnetic order, or give one to a crystal that really has none."], "caution": "Some of these results are doubtful; see the notes after them.", "structure": {"cell": {"a": 14.213, "b": 10.305, "c": 8.476, "beta": 110.06}, "sites": [["K", "8j", 0.17, 0.219, 0.6645], ["V", "4g", 0, 0.3192, 0], ["P", "4i", 0.0594, 0, 0.9411], ["P", "4i", 0.3923, 0, 0.6859], ["S", "4i", 0.0046, 0, 0.6925], ["S", "4i", 0.2673, 0, 0.4865], ["S", "4i", 0.3704, 0, 0.9195], ["S", "8j", 0.0286, 0.3316, 0.2971], ["S", "8j", 0.1372, 0.1664, 0.0375]], "relaxed_in": "r²SCAN+rVV10", "starting_structure": "a guess, made by putting other elements into another crystal's structure, and relaxing or resizing it with learned potentials"}, "values": {"sites": {"K": {"Vzz_1e21_V_per_m2": 0.43, "asymmetry": 0.15, "isotope": "39K", "quadrupole_coupling_size_MHz": 0.62, "highest_NQR_line_MHz": 0.311}, "V": {"Vzz_1e21_V_per_m2": -5.23, "asymmetry": 0.91, "Vzz_axis": "along b", "isotope": "51V", "quadrupole_coupling_size_MHz": 6.57, "highest_NQR_line_MHz": 1.28}, "P1": {"Vzz_1e21_V_per_m2": -2.34, "asymmetry": 0.64}, "P2": {"Vzz_1e21_V_per_m2": 2.77, "asymmetry": 0.93}, "S1": {"Vzz_1e21_V_per_m2": 18.9, "asymmetry": 0.23, "isotope": "33S", "quadrupole_coupling_size_MHz": 31.7, "highest_NQR_line_MHz": 16.0}, "S2": {"Vzz_1e21_V_per_m2": 18.0, "asymmetry": 0.1, "isotope": "33S", "quadrupole_coupling_size_MHz": 30.3, "highest_NQR_line_MHz": 15.2}, "S3": {"Vzz_1e21_V_per_m2": 14.0, "asymmetry": 0.14, "isotope": "33S", "quadrupole_coupling_size_MHz": 23.5, "highest_NQR_line_MHz": 11.8}, "S4": {"Vzz_1e21_V_per_m2": 16.4, "asymmetry": 0.28, "isotope": "33S", "quadrupole_coupling_size_MHz": 27.5, "highest_NQR_line_MHz": 13.9}, "S5": {"Vzz_1e21_V_per_m2": 17.0, "asymmetry": 0.47, "isotope": "33S", "quadrupole_coupling_size_MHz": 28.5, "highest_NQR_line_MHz": 14.8}}}, "ground_state": {"method": "r²SCAN+rVV10", "program": "dft", "energy_above_hull_meV_per_atom": 0, "magnetic_order": "antiferromagnetic"}, "notes_on_the_results": {"notes": ["By Löwdin's projections, V's d orbitals hold 3.59 electrons, and dxy + dx²−y² − (dxz + dyz)/2 − dz² is −0.46, with z along the axis of Vzz. These counts move charge from anions to cations, so they compare only between sites with like neighbours, and to about 0.03 electron. A positive imbalance makes Vzz more positive, but uneven p orbitals, which aren't counted, often outweigh it.", "Where the asymmetry is near 1, Vzz's sign and axis say little."]}, "run_times": {"this_property": ["r²SCAN+rVV10 single point with electric field gradients (24 atoms, 75 k-points, spin-polarised): 57 s on 16 vCPUs (AMD EPYC).", "r²SCAN+rVV10 single point (24 atoms, 75 k-points, spin-polarised): 72 s on 16 vCPUs (Intel Xeon).", "Together these used 34 vCPU-minutes."]}}